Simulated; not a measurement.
{"formula": "MgGa2SiAs4", "space_group": "I-42m", "property": "band gap under pressure", "method": {"name": "r²SCAN, from cells of slightly less and more volume with the shape and atoms relaxed, at 0 K", "program": "dft", "known_error": "In our tests of r²SCAN on nine mostly stiff crystals without moments, the gap's dE/d ln V was on average 1.0 eV from the measured one and its dE/dP 7 meV per GPa, though a soft crystal's error per GPa can be many times that."}, "notes": ["The remaining notes are on the crystal's structure and ground state.", "The gap in r²SCAN is typically 20 to 30% too narrow, by our tests."], "values": {"gap_slope_with_pressure_meV_per_GPa": 81.8, "gap_slope_with_log_volume_eV": -5.62, "least_direct_gap_slope_with_log_volume_eV": -5.62, "hydrostatic_bulk_modulus_GPa": 68.7}, "structure": {"cell": {"a": 5.769, "c": 11.111}, "sites": [["Mg", "2a", 0, 0, 0], ["Ga", "4d", 0, 0.5, 0.25], ["Si", "2b", 0, 0, 0.5], ["As", "8i", 0.234, 0.234, 0.3751]], "relaxed_in": "r²SCAN", "starting_structure": "a calculated one from the Alexandria database"}, "ground_state": {"method": "r²SCAN", "program": "dft", "energy_above_hull_meV_per_atom": 14, "band_gap_eV": 1.19, "magnetic_order": "none"}, "notes_on_the_results": {"notes": ["With 2% less and more volume (steps of 0.02 in ln V), and the shape and atoms relaxed, the pressure changes by +1.44 and −1.31 GPa, which is a bulk modulus of 68.7 GPa. Each 1% of volume changes a by 0.32% and c by 0.35%.", "The r²SCAN gap changes by +110 meV when squeezed and by −115 meV when stretched, so dE/d ln V is −5.62 eV and dE/dP is 81.8 meV per GPa.", "The gap stays direct, so the least direct gap has nearly the same slope."]}, "run_times": {"this_property": ["r²SCAN relaxation in a fixed cell, 5 runs (8 atoms, 200 k-points): from 21 s (1 step) to 39 s (3 steps) on 4 vCPUs (AMD EPYC), summing to 2.4 min.", "r²SCAN single point with band energies, 3 runs (8 atoms, 75 k-points, bands at 37 k-points): 14 to 15 s each on 4 vCPUs (AMD EPYC), summing to 43 s.", "Together these used 12 vCPU-minutes."]}}